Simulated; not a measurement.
{"formula": "HfFeSi2", "space_group": "Pnma", "property": "optical response and colour of a metal", "method": {"name": "r²SCAN", "program": "dft", "known_error": "In our tests on 21 metals, its reflectance near 633 nm missed the measured one by 4 percentage points in the median, but by 19 to 28 in copper, TiN and AuAl₂, and in an earlier test by 38 in VN."}, "notes": ["The spectrum is that of independent particles, without local fields or spin–orbit coupling. The free electrons' damping isn't calculated, but taken as 0.1 eV. The transitions between bands are smeared by 0.1 eV, and their lifetimes, which would smooth peaks and dips, are left out.", "A reflectance is a flat surface's at normal incidence, and the colour is that of its mirror reflection in daylight. They and ε are means over polarisations. The film is free-standing and has that mean ε, and the sunlight is AM1.5G. The sphere is far smaller than the wavelength, and a value for a range is a mean over photon energy.", "The lowest plasmon is taken as the first energy at which ε₁ rises through zero with an ε₂ under 2, or under 5 if that zero is sharp. The strongest peak of energy loss can lie far higher. Over 8 eV ε₁ often grazes zero, so the plasmon can be many eV wide, and another zero could have counted. Its energy hasn't been tested against measurement.", "The remaining notes are on the crystal's structure and ground state.", "r²SCAN puts the magnetic metals Cr, Fe and Co too low in energy beside many of their compounds, so one that has been made can seem unstable, most of all where that element is among its competing phases."], "caution": "The crystal's structure or ground state is in some doubt; see the notes after the results.", "values": {"unscreened_plasma_energy_of_free_electrons_eV": 2.03, "least_unscreened_plasma_energy_over_polarisations_eV": 0.93, "polarisation_of_plasmon_and_onset": "along b", "lowest_plasmon_eV": 20.53, "interband_onset_eV": null, "reflectance_percent": {"450 nm": 49, "550 nm": 55, "633 nm": 57, "650 nm": 57}, "permittivity_at_633_nm": {"ε1": 14, "ε2": 32}, "interband_ε2": {"0.5 eV": 21, "0.75 eV": 16, "1 eV": 18, "1.25 eV": 16, "1.5 eV": 21, "2 eV": 31, "3 eV": 18, "5 eV": 15}, "colour_CIELAB": {"L*": 79, "a*": -1, "b*": 6, "C*": 6}, "sunlight_absorbed_by_an_opaque_piece_percent": 48, "daylight_through_a_10_nm_film_percent": 16, "width_of_hyperbolic_range_eV": 0.0, "absorption_of_a_small_sphere_in_water_um2_per_um3": {"400 to 700 nm": 9.7, "700 to 1350 nm": 2.4}, "mean_interband_ε2_from_800_to_2500_nm": 18}, "structure": {"cell": {"a": 6.117, "b": 3.903, "c": 9.308}, "sites": [["Hf", "4c", 0.2234, 0.25, 0.1799], ["Fe", "4c", 0.0874, 0.25, 0.9031], ["Si", "4c", 0.257, 0.25, 0.4706], ["Si", "4c", 0.4567, 0.25, 0.8409]], "relaxed_in": "r²SCAN", "starting_structure": "a calculated one from the Alexandria database"}, "ground_state": {"method": "r²SCAN", "program": "dft", "energy_above_hull_meV_per_atom": 45, "magnetic_order": "none"}, "notes_on_the_results": {"notes": ["The free electrons' plasma energy is 2.03 eV (2.0 along a, 2.8 along b and 0.9 along c). The plasmon is given for light polarised along b, where the crystal conducts best. That polarisation's ε₁ first rises through zero at 0.55 eV, but with an ε₂ of 33 that is too damped to count as a plasmon. The lowest zero that is sharp, or has little loss, is the plasmon at 20.53 eV.", "Up to 8 eV, the mean ε₂ of the transitions between bands has a local peak of 32 at 1.9 eV. For light polarised along b, the ε₂ of the transitions between bands is already over 1 at 0.3 eV, the lowest energy that is looked at, so no onset is given. A clear window, in which it stays under 1 just above the plasmon, is looked for only where the plasmon lies under 5 eV.", "At 633 nm, depending on the polarisation, it reflects 61% along a, 55% along b and 55% along c, a contrast of 7 points by the unrounded values.", "The absorption of a small sphere of it in water has no strong, clear peak between 0.5 and 5 eV, but rises to 33 μm² per μm³ by 5 eV. The sphere's plasmon needs ε₁ near −3.5 and a small ε₂.", "From 5.05 eV to 5.44 eV, ε₁ is negative for one polarisation and positive for another, and that is the widest of several such stretches. But to count as hyperbolic it has to be larger in size than ε₂ in both, and no such range is 0.05 eV wide. Within that stretch it comes nearest at 5.20 eV, where ε is 0.60 + 14i along a, 0.91 + 13i along b and −0.97 + 15i along c.", "The remaining notes are on the crystal's structure and ground state.", "Another structure of this formula, one from the Materials Project in space group Immm, lies 43 meV per atom below the crystal."]}, "run_times": {"this_property": ["r²SCAN single point with independent-particle optics (16 atoms, 288 k-points, 144-point k-mesh for the optics, 211 bands, k·p interpolation between the k-points): 4.4 min on 4 vCPUs (Intel Xeon)."]}}